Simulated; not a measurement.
{"formula": "K2CuTaSe4", "space_group": "Fddd", "property": "large polarons", "method": {"name": "r²SCAN+rVV10, by Fröhlich's model and Feynman's solution of it, from the band masses, the Born charges and the vibrations at Γ, with the response to a field in r²SCAN", "program": "dft", "known_error": "In our tests on six simple semiconductors and halides, the electrons' coupling lay within 20% of the value that follows from measurements in five (listed by Devreese, arXiv:cond-mat/0004497) and was half of it in CuCl (whose measured phonon we took from memory), and holes, edges of d or f bands and compounds of Pb, Bi or Po weren't tested."}, "notes": ["Spin–orbit coupling is left out. Where an edge is made of the levels of Ta or Se, other than s levels, it can change that carrier's mass severalfold, and the other values change with the mass.", "Masses are in electron masses, at the polar phonons' energy from each band edge, and α is the Fröhlich coupling. The model leaves out short-range forces, which can trap a carrier whatever its α.", "Here k is in the reciprocal vectors of the cell that is given.", "The remaining notes are on the crystal's structure and ground state.", "r²SCAN+rVV10 puts Cu's and Ag's filled d levels too high, so such a compound's gap is typically 0.6 to 1.1 eV too narrow, and can close."], "structure": {"origin_choice": 2, "cell": {"a": 5.704, "b": 13.408, "c": 23.821}, "sites": [["K", "16g", 0.125, 0.125, 0.445], ["Cu", "8a", 0.125, 0.125, 0.125], ["Ta", "8b", 0.125, 0.125, 0.625], ["Se", "32h", 0.1192, 0.271, 0.9328]], "relaxed_in": "r²SCAN+rVV10", "starting_structure": "a measured one from the Crystallography Open Database"}, "values": {"electron_frohlich_coupling": 3.49, "electron_polaron_binding_meV": 60, "electron_polaron_mass_m_e": null, "hole_frohlich_coupling": 3.67, "hole_polaron_binding_meV": 63, "hole_polaron_mass_m_e": 4.4, "mean_longitudinal_polar_phonon_meV": 17}, "ground_state": {"method": "r²SCAN+rVV10", "program": "dft", "energy_above_hull_meV_per_atom": 0, "magnetic_order": "none"}, "notes_on_the_results": {"notes": ["ε∞ is 4.73 and ε₀ is 7.70, and 1/ε∞ − 1/ε₀, as a mean over directions, is 0.0832. The longitudinal polar modes that screen most lie between 12 and 37 meV. One mean stands for them only roughly.", "Electrons, at the zone-boundary point k = (0, 0, 1): the conductivity mass is 1.6, and α uses ⟨√m⟩² = 1.9, over 2 bands. Summed over the polar modes, α is 3.49, and with a mean phonon of 16 meV the length √(ħ/2mω) is 11.2 Å. The polaron is bound by 59.6 meV, and its mass is 4.2. With the band's anisotropy, the coupling adds to the polaron's mass, to first order, as α = 4.17 would in a round band. The bands' mixing, which is left out, would make the polaron heavier. By direction and band, the masses run from about 0.62 to 27 or more, so one mass stands for them only roughly. The band is no ellipsoid, and by a rough estimate its warping could change the polaron's mass by over a fifth. So the polaron's mass counts as no value. Another valley at a point near k = (0.43, 0, 0), 0.06 eV further from the gap, is left out.", "Holes, at a point near k = (0.47, 0, 0): the conductivity mass is 1.7, and α uses ⟨√m⟩² = 2.0. Summed over the polar modes, α is 3.67, and with a mean phonon of 16 meV the length √(ħ/2mω) is 10.7 Å. The polaron is bound by 62.7 meV, and its mass is 4.4. With the band's anisotropy, the coupling adds to the polaron's mass, to first order, as α = 4.31 would in a round band. By direction and band, the masses run from about 0.82 to 8.1 or more, so one mass stands for them only roughly.", "Each band within 0.12 eV of an edge is calculated out to 0.4 Å⁻¹ from it, and interpolated smoothly between the calculated directions. The conductivity mass is from the carriers' mean squared speed in those bands, by Boltzmann's weights. Their kT is set to two fifths of the phonons' energy, so that a parabolic band's current would be carried at that energy.", "For the coupling and the range of masses, a band is taken as a parabola in each direction, which understates α and the polaron's mass where it flattens further out. Where it doesn't reach the phonons' energy, the parabola is fitted where it comes nearest to that, and is rough. In the coupling, a split-off band counts by its Boltzmann factor at 300 K, or is left out if it's over 0.04 eV away and flat in some direction. A polaron's mass is the conductivity mass times the factor that Feynman's whole solution gives for the ellipsoid that best fits its band."]}, "run_times": {"this_property": ["r²SCAN+rVV10 finite-difference Γ-point phonons with their ground state (16 atoms, 40 k-points): 1.8 min on 16 vCPUs (AMD EPYC).", "r²SCAN DFPT permittivity and Born charges with their ground state (16 atoms, 40 k-points, further k-points of its own for the field's response): 21 s on 16 vCPUs (AMD EPYC).", "r²SCAN+rVV10 single point with band energies, 3 runs (16 atoms, 20 k-points): from 11 s (bands at 21 k-points) to 23 s (bands at 99 k-points) on 16 vCPUs (AMD EPYC), summing to 51 s.", "r²SCAN+rVV10 single point with band energies, 3 runs (16 atoms, 20 k-points): from 20 s (bands at 1 k-point) to 21 s (bands at 8 k-points) on 4 vCPUs (AMD EPYC), summing to 62 s.", "Together these used 52 vCPU-minutes."]}}